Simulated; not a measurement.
{"formula": "ZnPt3O6", "space_group": "Cmmm", "property": "point defect", "of": {"defect": "C on O's site", "site": ["O", "8p", 0.211, 0.3722, 0]}, "method": {"name": "r²SCAN supercell at one k-point, searched from several starting structures in PBEsol, corrected for its size, and set against HSE06's band edges", "program": "VASP 6.6.1, with our DFT code for the band edges and the permittivity, and pydefect 0.10.1 for the correction", "known_error": "Twenty-four acceptors' levels were 0.26 eV from measured ones on average, and mostly too deep; formation energies were 0.5 eV off for Schottky and Frenkel pairs, nearly all in halides, and a like calculation of neutral oxygen vacancies was 0.8 eV off."}, "notes": ["Only the nearest neighbours are listed, so longer bonds may be left out.", "The remaining notes are on the crystal's structure and ground state.", "The gap of an oxide of Zn, Cd, In or tetravalent Sn in r²SCAN is often half the real one."], "caution": "Some of these results are doubtful; see the notes after them.", "values": {"host_band_gap_eV": 1.23, "stable_charges": [0], "further_charges_may_be_stable": true, "transition_levels": [], "formation_energy_with_fermi_level_at_valence_band_top_eV": {"0": 4.4}, "formation_energy_with_fermi_level_in_mid_gap_eV": 4.4, "growth_for_these_energies": {"chemical_potentials_from_elements_at_0_K_eV": {"C": -2.49, "O": -1.05}, "in_equilibrium_with": ["elemental Pt", "solid ZnO from the Materials Project", "solid ZnCO₃ from the Materials Project"]}}, "structure": {"cell": {"a": 7.112, "b": 9.937, "c": 3.173}, "sites": [["Zn", "2a", 0, 0, 0], ["Pt", "2b", 0.5, 0, 0], ["Pt", "4f", 0.25, 0.25, 0.5], ["O", "4j", 0, 0.1493, 0.5], ["O", "8p", 0.211, 0.3722, 0]], "relaxed_in": "r²SCAN", "starting_structure": "a calculated one from the Materials Project"}, "ground_state": {"method": "r²SCAN", "program": "our DFT code", "energy_above_hull_meV_per_atom": 0, "magnetic_order": "none"}, "notes_on_the_results": {"notes": ["Charges from 0 to −2 were calculated, in a supercell of 80 atoms whose images lie 9.5 Å apart. There, at one mean-value k-point, away from Γ, VASP relaxed ten defect structures with PBEsol, and then, with r²SCAN, the best at each charge that the defect held. A relaxation stops, often at its first step in the second functional, once it is predicted to gain under 4 meV more in the first or 8 meV in the second, and that gain is counted. One that runs out of steps may have up to 50 meV left. The size correction (after Kumagai and Oba) uses a static permittivity of 13.4 to 19.5 by axis. Of two sites it is on the one that is lowest at a charge of −2, by 1.34 eV in PBEsol. Its other charges were started only there, and on another site its levels may differ.", "Aligned by the mean electrostatic potential, HSE06's valence-band top lies 0.41 eV below r²SCAN's, and its conduction-band bottom 0.31 eV above r²SCAN's, whose gap is 0.50 eV with the supercell's settings. These values leave out spin–orbit coupling, which narrows the ground state's gap by 0.07 eV. Unless it is said below, a deep level stays put while those edges move, so its depth changes by that edge's shift.", "At a charge of −2, it has 3 Pt at 1.91 to 2.00 Å and 1 Zn at 2.19 Å, where O had 3 Pt at 1.97 to 2.02 Å. At a charge of 0, it has 3 Pt at 1.84 to 1.92 Å, where O had 3 Pt at 1.97 to 2.02 Å, and lies 0.4 Å off the site.", "By these energies the crystal can't form from O₂ at 1000 K and 1 bar (−1.10 eV for O), so the growth that needs the least of that gas is taken, whether or not it is the best.", "At a charge of −2 the defect can capture a hole from the valence-band top, which frees 0.92 eV. Its luminescence isn't settled, since its level (−1/−2) turns on whether one of its orbitals moves with a band edge, which is in doubt, so these numbers are only for information. The atoms then move, by 3.3 amu^½ Å in mass-weighted distance, and give 0.38 eV to phonons, so the emission peaks at 0.53 eV. Of that relaxation, 0.05 eV is the correction for the cell's size, mostly for the ions' polarisation beyond it. The motion and its forces are only those within the cell. By the forces that set off that motion, the phonons' mean energy is 57 meV, and so the Huang–Rhys factor is 6.8. That makes the band 0.35 eV wide at half its height in the cold, and 0.39 eV at 300 K. The two states' parabolas cross 0.19 eV up, which is the classical barrier to capture without light. Any error in HSE06's gap passes into these energies. This capture is at the level (−1/−2), 0.92 eV above the valence-band top and 0.31 eV below the conduction-band bottom. That isn't among the levels above, since the state at a charge of −1 misses being stable by 0.17 eV where it comes nearest. In that state, with one unpaired electron and 31% of the atoms' spin on one C, it has 3 Pt at 1.86 to 1.95 Å, where O had 3 Pt at 1.97 to 2.02 Å.", "This method has missed carriers that trap themselves on low-spin Co in its oxides, so it may miss one on Pt here, and a level near a band edge may in truth be deeper. No run was made at a positive charge, since the search stops where PBEsol shows no level of the defect's own for more holes, so such a state isn't ruled out.", "The energy at a charge of −2 turns on whether one of its orbitals shifts with a band edge from r²SCAN to HSE06, so neither that nor its levels are settled. The charge −1 misses being stable by 0.17 eV. But its electron is taken to move with the conduction-band bottom from r²SCAN to HSE06, which adds 0.31 eV, while those at −2 aren't, in much the same structure. So it may be stable, and its energy and levels aren't settled. Whether a charge more negative than 0 is stable isn't known, since that turns on an energy that this method can't give.", "These numbers aren't settled, and are only for information. With the Fermi level at the valence-band top, the formation energy came out at 5.67 eV at a charge of −1 and 6.59 eV at −2. Counted from the valence-band top, the runs put the level (0/−2) at 1.09 eV."]}, "run_times": {"this_property": ["Our DFT code, r²SCAN single point (10 atoms, 105 k-points): 8 s on 4 vCPUs (AMD EPYC).", "Our DFT code, HSE06 single point with band energies (10 atoms, 150 k-points, bands at 4 k-points): 80 s on 16 vCPUs (AMD EPYC).", "Our DFT code, r²SCAN single point with band energies (10 atoms, 150 k-points, bands at 4 k-points): 10 s on 4 vCPUs (AMD EPYC).", "Our DFT code, r²SCAN DFPT Γ-point phonons, permittivity and Born charges with their ground state (10 atoms, 336 k-points, 1,344-point k-mesh for the density and further k-points of its own for the field's response): 2.2 min on 16 vCPUs (AMD EPYC).", "pydefect, finite-size charge corrections, 11 runs: 2 to 3 s each on 4 vCPUs (AMD EPYC), summing to 23 s.", "Its runs, timed or not, include those on the perfect crystal, and any on an element, but not those behind its hull of competing phases."]}}